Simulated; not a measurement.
{"formula": "Ba4Ru3O10", "space_group": "Cmce", "property": "relaxed structure and ground state", "method": {"name": "r²SCAN+D4", "program": "dft", "in_general": "The crystal is relaxed with density functional theory in a plane-wave PAW code, using r²SCAN+D4, with spin. That is r²SCAN, a meta-GGA functional, with the D4 correction for dispersion forces. DFT starts from a learned potential's guess (PET-MAD or PET-OMat) where that lies near the starting structure, and from the starting structure too where the guess goes far. A few collinear magnetic orders are tried wherever a moment survives, and the relaxation keeps the starting symmetry unless such an order lowers it. All this is at 0 K, for perfectly ordered crystals, without zero-point energy, spin–orbit coupling or a Hubbard U. D4 adds an attraction between pairs of atoms, whose strength goes by their elements, their numbers of neighbours and their estimated charges, and a term for triples. For many elements the pairs' strength can change abruptly with the number of neighbours, which put steps of up to 40 meV per atom in the energies of their measured crystals as we scaled the cells. Such steps turned up with Be, Na, Mg, K, Ca, Cr, Mn, Fe, Co, Ni, Rb, Sr, Tc, Ru, Pd, In, Sn, Cs, Ba, Eu, Re, Os, Tl and Pb, though seldom with some of them. Smaller ones, of up to about 7 meV per atom, also turned up with some of the other elements, most often Mo and W."}, "notes": ["The dispersion term of r²SCAN+D4 can change abruptly with an atom's number of neighbours. As we scaled measured crystals' cells, this put steps of up to 19 meV per atom in the energies of some with Ru, and of up to 10 meV per atom in the energies of some with Ba. We didn't check this crystal or its elements' references for such a step. One could make its cell and energy wrong."], "values": {"volume_Å3_per_atom": 14.66, "density_g_per_cm3": 6.74, "formation_energy_eV_per_atom": -2.202, "band_gap_eV": 0.44, "least_direct_gap_eV": 0.47, "magnetic_order": "antiferromagnetic", "net_spin_moment_μB_per_formula_unit": 0.0, "largest_atomic_spin_moment_μB": 1.07}, "structure": {"cell": {"a": 5.764, "b": 13.239, "c": 13.066}, "sites": [["Ba", "8f", 0, 0.0353, 0.362], ["Ba", "8f", 0, 0.2382, 0.1115], ["Ru", "4a", 0, 0, 0], ["Ru", "8f", 0, 0.1242, 0.8509], ["O", "8e", 0.25, 0.3775, 0.25], ["O", "8f", 0, 0.0338, 0.1536], ["O", "8f", 0, 0.2315, 0.3534], ["O", "16g", 0.23, 0.1117, 0.9641]], "relaxed_in": "r²SCAN+D4", "starting_structure": "a calculated one from the Materials Project", "before_relaxation": {"space_group": "Cmce", "cell": {"a": 5.823, "b": 13.325, "c": 13.107}, "sites": [["Ba", "8f", 0, 0.0352, 0.3616], ["Ba", "8f", 0, 0.2403, 0.1118], ["Ru", "4a", 0, 0, 0], ["Ru", "8f", 0, 0.1233, 0.8515], ["O", "8e", 0.25, 0.3796, 0.25], ["O", "8f", 0, 0.034, 0.1518], ["O", "8f", 0, 0.2334, 0.353], ["O", "16g", 0.2308, 0.1099, 0.9651]]}}, "notes_on_the_results": {"notes": ["Relaxed Ba₄Ru₃O₁₀: space group Cmce, 34 atoms in the primitive cell, 14.66 Å³ per atom, 6.74 g/cm³", "Neighbours: Ba1 has 10 O at 2.60 to 2.93 Å. Ba2 has 10 O at 2.71 to 3.16 Å [1 more O at 3.40 Å]. Ru1 has 6 O (4 at 2.04 and 2 at 2.06 Å) and 2 Ru at 2.55 Å [RuO₆ octahedron, angles 81 to 99°]. Ru2 has 6 O at 1.91 to 2.09 Å and 1 Ru at 2.55 Å [RuO₆ octahedron, angles 83 to 95°]. O1 has 2 Ru at 1.95 Å (179° apart) and 4 Ba (2 at 2.93 and 2 at 2.96 Å). O2 and O4 have 2 Ru at 1.99 to 2.09 Å (76 to 78° apart) and 4 Ba at 2.71 to 2.93 Å. O3 has 1 Ru at 1.91 Å and 4 Ba (1 at 2.60, 2 at 2.92 and 1 at 3.16 Å). The shortest Ba–Ru distance is 3.43 Å and Ba–Ba 3.72 Å.", "Formation energy: −2.202 eV per atom, from bcc Ba (space group Im-3m), hcp Ru (space group P6_3/mmc) and O₂ molecules.", "Magnetism: antiferromagnetic, with no net moment. Spins are opposed in all of the Ru2–Ru2 pairs at 3.91 Å and in all at 5.10 Å. The spins form alternating (001) layers, 2.6 to 3.9 Å apart. The pairs that O bridges at over 140° are Ru–O–Ru at 3.91 Å (179°), all opposed. The moments within atomic spheres, whose radii are about 0.4 of each atom's shortest bond and so grow with it, are Ru2 ±1.07, O2 ±0.05, O3 ±0.15, O4 ±0.07 μB.", "This is the lowest state found from 13 collinear starts. On the structure relaxed from parallel spins, rougher runs with fewer k-points give the states these energies in meV per magnetic atom, by the share of Ru2–Ru2 pairs that are opposed: this order (all at 3.93 Å, all at 5.07 Å and all at 5.86 Å), −14.2; none at 3.93 Å, all at 5.07 Å and all at 5.86 Å, −12.9; none at 3.93 Å, all at 5.07 Å and none at 5.86 Å, −11.2; none at 3.93 Å, none at 5.07 Å and all at 5.86 Å, −0.9; parallel, 0. With each relaxed and with the full k-points, this state lies 25 meV per magnetic atom below parallel spins. The list leaves out further states, from +24 up. In the list, the state at 0 is a metal. The atoms that count as magnetic here are 2/3 of the Ru.", "Band gap (r²SCAN+D4): 0.44 eV, indirect, from the zone-boundary point k = (0, 1, 0) to a point near k = (0.4, 0, 0). The least direct gap is 0.47 eV, at a point near k = (0.42, 0, 0). Here k is in the reciprocal axes of the conventional cell."]}, "run_times": {"this_calculation": ["The learned potential PET-MAD, first guess at the structure, which DFT may not use (34 atoms): 12 s on 4 vCPUs (AMD EPYC).", "r²SCAN+D4 single point, 16 runs (spin-polarised): from 15 s (34 atoms, 48 k-points, light settings) to 89 s (34 atoms, 80 k-points) on 16 vCPUs, summing to 9.3 min.", "r²SCAN+D4 single point (34 atoms, 48 k-points, light settings): 33 s on 4 vCPUs (Intel Xeon).", "r²SCAN+D4 relaxation, 3 runs (34 atoms): from 45 s (48 k-points, spin-polarised, 6 steps) to 53 s (80 k-points, spin-polarised, 9 steps) on 16 vCPUs (AMD EPYC), summing to 2.4 min.", "r²SCAN+D4 single point with band energies, 2 runs (34 atoms, 80 k-points, spin-polarised): 43 s (bands at 16 k-points) and 74 s (bands at 72 k-points) on 16 vCPUs (AMD EPYC).", "Together these used 3.7 vCPU-hours."]}}